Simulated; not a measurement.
{"formula": "RbTl2InBr4", "space_group": "P2/m", "property": "refractive index and optical absorption", "method": {"name": "r²SCAN+rVV10 by independent particles, moved to HSE06's gap, without excitons, local fields, phonons or spin–orbit coupling", "program": "dft", "known_error": "In our tests on 54 crystals with direct gaps over 1.2 eV, it missed the refractive index measured below the gap by 3% on average, while Abbe numbers were about a quarter too high, and absorption near the edge was often only half the measured."}, "notes": ["If p, d or f levels of Tl form a band edge, spin–orbit coupling mixes them, which can shrink the spread between polarisations.", "The onsets share the error of HSE06's gap. In our tests on ten halides of Tl or Pb, HSE06 without spin–orbit coupling missed the measured gap by 0.3 eV on average, either way.", "In our tests on five halides of Tl or Pb, HSE06's gap with the coupling was 0.4 to 1.0 eV narrower than the measured one.", "Coordinates of k are in the reciprocal axes of the conventional cell.", "The remaining notes are on the crystal's structure and ground state.", "Without spin–orbit coupling, the gap in r²SCAN+rVV10 of a halide of Tl or Pb is typically about 10% too narrow.", "With spin–orbit coupling a gap in r²SCAN+rVV10 is usually too narrow, so it needn't be nearer the real one than the gap without."], "caution": "Some of these results are doubtful; see the notes after them.", "values": {"refractive_index_at_long_wavelengths": 2.1, "electronic_permittivity": 4.39, "refractive_index_at_589_nm": 2.23, "birefringence_at_long_wavelengths": 0.004, "birefringence_at_589_nm": 0.004, "abbe_number": null, "onset_of_direct_absorption_at_1_per_μm_eV": 2.59, "onset_above_band_gap_eV": 0.07, "onset_of_direct_absorption_at_10_per_μm_eV": 3.4, "direct_absorption_at_589_nm_per_μm": 0, "efficiency_of_an_ideal_solar_cell_0.5_μm_thick_by_direct_absorption_percent": 10.2}, "structure": {"cell": {"a": 8.142, "b": 4.704, "c": 8.143, "beta": 109.45}, "sites": [["Rb", "1a", 0, 0, 0], ["Tl", "1f", 0, 0.5, 0.5], ["Tl", "1g", 0.5, 0, 0.5], ["In", "1e", 0.5, 0.5, 0], ["Br", "2m", 0.2532, 0, 0.7496], ["Br", "2n", 0.2549, 0.5, 0.2533]], "relaxed_in": "r²SCAN+rVV10", "starting_structure": "a calculated one from the Alexandria database"}, "ground_state": {"method": "r²SCAN+rVV10", "program": "dft", "energy_above_hull_meV_per_atom": 45, "magnetic_order": "none"}, "notes_on_the_results": {"notes": ["Every transition is moved up by 0.42 eV, which makes the least direct gap 2.52 eV, as in HSE06. That is also its band gap.", "The transition across r²SCAN+rVV10's least direct gap, at the zone-boundary point k = (0.5, 0.5, −0.5), is allowed: its Kane energy 2|p|²/m is 1.52 eV, as a mean over polarisations.", "Some polarisation reaches 1 per μm at 2.55 eV, and at 2.91 eV all of them do, a spread of 0.36 eV. The first polarisation lies along b and the last at 34° from c, 90° apart.", "Up to 10 eV, the mean ε₂, smoothed by 0.1 eV, has peaks of 3.0 at 4.0 eV, 7.3 at 5.6 eV, 6.2 at 6.4 eV and 5.2 at 7.4 eV.", "The mean index rises by 0.1698 from 656 to 486 nm, for an Abbe number of 7.3, which doesn't count, since the crystal absorbs at or near those wavelengths.", "Sunlight (AM1.5G) offers 6.0 mA/cm² above the band gap of 2.52 eV, of which a film 500 nm thick on a mirror, with no reflection at its front, absorbs 5.0. With only the radiative loss of a perfect absorber with that gap, a film's efficiency would be 10.2%.", "Spin–orbit coupling, which is left out, narrows the least direct gap by 0.17 eV, and may move the onsets by as much."]}, "run_times": {"this_property": ["HSE06 single point with band energies (8 atoms, 45 k-points, bands at 3 k-points): 15 s on 16 vCPUs (Intel Xeon).", "r²SCAN+rVV10 single point with independent-particle optics (8 atoms, 54 k-points, 89 bands, k·p interpolation between the k-points): 24 s on 4 vCPUs (AMD EPYC).", "r²SCAN+rVV10 single point with independent-particle optics (8 atoms, 54 k-points, 1 k-point for the optics, 18 empty bands): 14 s on 4 vCPUs (AMD EPYC).", "Together these used 6.5 vCPU-minutes."]}}